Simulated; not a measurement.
{"formula": "URu2Zn", "space_group": "P4/mmm", "property": "magnetic ground state among collinear orders", "method": {"name": "r²SCAN", "program": "dft", "known_error": "On compounds of Ce, Yb and the actinides in our tests, it told rightly whether a magnet has a net moment or is an antiferromagnet in 29 of 41, and gave moments to 30 of 43 that have no magnetic order. Its competing phases and elements may have used any of our builds. Put on one zero, their energies agreed within 0.13 meV per atom in nine of ten, but about one magnetic run in fifty ended in another state."}, "notes": ["The moments are spins alone, and a site's is that within a sphere whose radius is about 0.4 of its atom's shortest bond.", "The values with spin–orbit coupling rest on a further run, with no atom moved and the spins started along c. All the others leave it out.", "The polarisation is averaged over about 0.1 eV.", "A partly filled 5f shell has several states in r²SCAN, and a calculation can end in one that is up to 0.1 eV per atom above the lowest, with another gap and another ranking of the magnetic orders. In our tests, r²SCAN's volumes for metals with moments on uranium ran from 4% too small to 7% too large.", "The moments on uranium are the spins alone, without the orbital moment, which opposes the spin and is usually as large or larger. The real moments on uranium, and their order, may be quite different, and in many such metals they vanish.", "DFT can miss strong correlation in the 5f bands of uranium, so the real states at the Fermi level may be quite different.", "r²SCAN can give a metal moments that are too large, or that the real one lacks, and can choose the wrong order."], "caution": "Some of these results are doubtful; see the notes after them.", "structure": {"cell": {"a": 4.208, "c": 3.549}, "sites": [["U", "1a", 0, 0, 0], ["Ru", "2e", 0, 0.5, 0.5], ["Zn", "1c", 0.5, 0.5, 0]], "relaxed_in": "r²SCAN", "starting_structure": "a calculated one from the Alexandria database"}, "values": {"magnetic_order": "ferromagnetic", "kind_of_order_is_decided_in_this_method": true, "net_moment_μB_per_formula_unit": 0.31, "magnetisation_T": 0.057, "site_moments_μB": {"U": 0.53, "Ru": -0.16}, "spin_polarisation_at_fermi_level_percent": 53, "with_spin_orbit": {"sizes_of_spin_moments_μB": {"U": 0.0, "Ru": 0.0}, "net_spin_moment_μB_per_formula_unit": 0.0}, "without_it_on_the_same_k_points": {"sizes_of_spin_moments_μB": {"U": 0.53, "Ru": 0.16}, "net_spin_moment_μB_per_formula_unit": 0.3}, "list_of_orders": [{"order": "parallel spins", "energy_meV_per_magnetic_atom": 0}, {"order": "no moments", "energy_meV_per_magnetic_atom": 11.7}]}, "ground_state": {"method": "r²SCAN", "program": "dft", "energy_above_hull_meV_per_atom": 0}, "notes_on_the_results": {"notes": ["By their coarse meshes of k-points, the list's energies can be several meV off.", "This is the lowest state found from 11 collinear starts. The list's distances and energies, per U, are from rougher runs with fewer k-points, on the structure relaxed from parallel spins. With the two compared states relaxed and with the full k-points, the best other state lies 8.7 meV per U higher.", "Its states at the Fermi level have no value with spin–orbit coupling, since the ground state and the further runs with it and without it don't all have the same net moment, which may or may not be the coupling's doing.", "The moments vanish in a run with spin–orbit coupling, so the magnetic order that is given may exist only without it."]}}